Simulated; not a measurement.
{"material": "rutile TiO₂ with 1 Al for Ti and 1 Ta for Ti in 8 formula units, in the lowest arrangement found, stress-free", "wanted": "its energy against competing phases", "series": ["rutile TiO₂ with 1 Al for Ti in 8 formula units, made neutral, in the lowest arrangement found, stress-free: what makes it neutral changes", "rutile TiO₂ with 1 Al for Ti and 1 M for Ti in 8 formula units, in the lowest arrangement found, stress-free: M changes", "rutile TiO₂ with n times 1 Al for Ti and 1 Ta for Ti, in the lowest arrangement found, stress-free: the share changes", "rutile TiO₂ with 1 M for Ti and 1 Ta for Ti in 8 formula units, in the lowest arrangement found, stress-free: M changes"], "method": "Plane-wave PAW DFT in VASP 6.6.1 (a patched build, r10), at 0 K and without spin, in a neutral periodic cell, Ti₆AlTaO₁₆. It has a cutoff of 600 eV, mostly the GW potentials, a correction for Pulay stress, and 16 k-points, moved a quarter of a step off Γ. The learned potential PET-MAD relaxed all 4 distinct arrangements of the added and missing atoms. It then searched for distortions from 37 shaken starts, and PBEsol relaxed its lowest 3 minima and went on from the lowest. As the cell repeats, its added Al and Ta atoms form endless rows of sites under 4.7 Å apart. Each functional relaxed the atoms and the lattice itself, and went on downhill wherever a vibration at Γ was unstable, alone or with a strain, whose stiffness was taken from the learned potential. So only distortions with this cell's period were tried. Each other phase has its own search and relaxations, in a cell and on a k-mesh of its own. The α-PbO₂-type and brookite cells had no test of their vibrations in DFT. HSE06's energies are for the r²SCAN+rVV10 structures, as PBEsol's on a fine k-mesh plus the hybrid's change from it on a coarse one.", "definitions": "A formula unit is that of the undoped host, TiO₂, with its share of any added or missing atoms. Energies have no zero-point or thermal part, and no surfaces. A cell's framework is the bonds of the cations on Ti's sites, up to 1.3 times each one's mean length. The cell counts as its phase while it keeps most of the ideal framework's bonds, gains few others, and keeps roughly its shape, so it may be tilted, distorted, or rebuilt around a dopant. Coordinations are Hoppe's effective ones.", "known_errors": ["Against measurements, where the first method is judged by marks that were set beforehand.", "The enthalpy from undoped rutile to anatase, brookite and α-PbO₂-type TiO₂, in r²SCAN+rVV10, PBEsol, the LDA and HSE06: 3 changes are off by 169%, 287%, 240% and 305% of their mean size (mark 50%); the sign is right in 0, 0, 0 and 0 of 3 (mark 100%). That misses.", "Every method here puts undoped anatase, brookite and α-PbO₂-type TiO₂ below rutile, though all three are measured to lie above it.", "In four cases, finer k-meshes moved these energies by up to 1.5 meV per formula unit (6% of that difference), and HSE06's by up to 4 meV (1% of that one).", "A doped cell is one arrangement, and not an average over them. So the arrangement, and the cell's shape, can decide the sign of a change, and of a trend with the share.", "The learned potential slightly favours polar forms. Of the first 135 cells that were searched again from another seed, two ended lower, by 1 and 4 meV per formula unit. "], "the anatase phase's energy over the rutile one's, in meV per formula unit": {"r²SCAN+rVV10": -2.0, "PBEsol": -57.7, "LDA": -30.2, "HSE06": -88.0, "methods_agree_on_the_sign": "yes"}, "the α-PbO₂-type phase's energy over the rutile one's, in meV per formula unit": {"r²SCAN+rVV10": -28.2, "PBEsol": -23.5, "LDA": -32.3, "HSE06": -9.4, "methods_agree_on_the_sign": "yes"}, "the brookite phase's energy over the rutile one's, in meV per formula unit": {"r²SCAN+rVV10": -13.7, "PBEsol": -36.9, "LDA": -28.1, "HSE06": -38.2, "methods_agree_on_the_sign": "yes"}, "changes": {"from": "rutile TiO₂, stress-free", "the anatase phase's energy over the rutile one's, in meV per formula unit": {"r²SCAN+rVV10": 2.3, "PBEsol": 5.1, "LDA": 4.4, "HSE06": 3.3, "methods_agree_on_the_sign": "yes"}, "the α-PbO₂-type phase's energy over the rutile one's, in meV per formula unit": {"r²SCAN+rVV10": -1.6, "PBEsol": -1.1, "LDA": -3.8, "HSE06": -3.2, "methods_agree_on_the_sign": "too close to tell"}, "the brookite phase's energy over the rutile one's, in meV per formula unit": {"r²SCAN+rVV10": 2.0, "PBEsol": 4.4, "LDA": 3.3, "HSE06": 2.6, "methods_agree_on_the_sign": "yes"}}, "each_phase_in_r²SCAN+rVV10": {"rutile": {"space_group": "Cm", "a_b_c_A": [4.58, 4.58, 2.957], "volume_per_formula_unit_A3": 31.02, "mean_bond_A_and_coordination": {"Ti": [1.95, 5.8], "Al": [1.919, 6.0], "Ta": [1.975, 6.0]}, "framework's_bonds": {"ideal": 48, "lost": 0, "new": 0}, "largest_shift_from_an_ideal_site_A": 0.16, "HSE06_gap_eV": 3.56}, "anatase": {"space_group": "P-42m", "a_b_c_A": [3.769, 3.769, 9.559], "volume_per_formula_unit_A3": 33.94, "mean_bond_A_and_coordination": {"Ti": [1.945, 5.9], "Al": [1.906, 6.0], "Ta": [1.972, 6.0]}, "framework's_bonds": {"ideal": 48, "lost": 0, "new": 0}, "largest_shift_from_an_ideal_site_A": 0.05, "HSE06_gap_eV": 3.69}, "α-PbO₂-type": {"space_group": "P1", "a_b_c_A": [4.541, 5.485, 4.881], "volume_per_formula_unit_A3": 30.39, "mean_bond_A_and_coordination": {"Ti": [1.94, 5.5], "Ta": [1.966, 5.6], "Al": [1.912, 5.9]}, "framework's_bonds": {"ideal": 48, "lost": 0, "new": 0}, "largest_shift_from_an_ideal_site_A": 0.13, "HSE06_gap_eV": 4.29}, "brookite": {"space_group": "P1", "a_b_c_A": [9.165, 5.434, 5.127], "volume_per_formula_unit_A3": 31.92, "mean_bond_A_and_coordination": {"Al": [1.905, 6.0], "Ta": [1.97, 5.8], "Ti": [1.941, 5.7]}, "framework's_bonds": {"ideal": 48, "lost": 0, "new": 0}, "largest_shift_from_an_ideal_site_A": 0.14, "HSE06_gap_eV": 3.98}}, "run_times": ["a search with the learned potential PET-MAD, 5 runs (24 atoms): 74 to 184 s each on 16 vCPUs (AMD EPYC, Intel Xeon).", "PBEsol relaxation in VASP, 26 runs (24 atoms): 63 to 679 s each on 16 vCPUs (AMD EPYC, Intel Xeon).", "PBEsol forces on displaced atoms in VASP, 9 runs (24 atoms): 672 to 1,405 s each on 16 vCPUs (AMD EPYC, Intel Xeon).", "r²SCAN+rVV10 relaxation in VASP, 4 runs (24 atoms): 255 to 1,483 s each on 16 vCPUs (AMD EPYC, Intel Xeon).", "PBEsol permittivity and Born charges by perturbation theory in VASP, 3 runs (24 atoms): 780 to 1,003 s each on 16 vCPUs (AMD EPYC, Intel Xeon).", "r²SCAN+rVV10 forces on displaced atoms in VASP, 5 runs (24 atoms): 724 to 1,273 s each on 16 vCPUs (AMD EPYC, Intel Xeon).", "r²SCAN+rVV10 relaxation under constant forces in VASP, 4 runs (24 atoms): 654 to 1,509 s each on 16 vCPUs (AMD EPYC).", "r²SCAN+rVV10 levels on a fine mesh in VASP (24 atoms): 395 s on 16 vCPUs (AMD EPYC).", "PBEsol relaxation under constant forces in VASP, 2 runs (24 atoms): 584 to 588 s each on 16 vCPUs (AMD EPYC).", "PBEsol levels on a fine mesh in VASP, 5 runs (24 atoms): 208 to 736 s each on 16 vCPUs (AMD EPYC, Intel Xeon).", "LDA relaxation in VASP, 4 runs (24 atoms): 79 to 485 s each on 16 vCPUs (AMD EPYC, Intel Xeon).", "LDA forces on displaced atoms in VASP, 4 runs (24 atoms): 232 to 481 s each on 16 vCPUs (AMD EPYC, Intel Xeon).", "LDA permittivity and Born charges by perturbation theory in VASP (24 atoms): 761 s on 16 vCPUs (AMD EPYC).", "LDA relaxation under constant forces in VASP, 2 runs (24 atoms): 320 to 878 s each on 16 vCPUs (AMD EPYC).", "LDA levels on a fine mesh in VASP (24 atoms): 210 s on 16 vCPUs (AMD EPYC).", "HSE06 single point in VASP, 4 runs (24 atoms): 685 to 1,412 s each on 32 vCPUs (AMD EPYC, Intel Xeon).", "dielectric-dependent hybrid single point in VASP (24 atoms): 656 s on 32 vCPUs (Intel Xeon).", "a search with the learned potential PET-MAD, 2 runs (24 atoms): 82 to 88 s each on 32 vCPUs (AMD EPYC, Intel Xeon)."]}